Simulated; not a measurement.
{"formula": "MgPH", "space_group": "C2", "property": "band gap", "method": {"name": "HSE06, without phonons or spin–orbit coupling, but for the values that name the coupling", "program": "dft", "known_error": "In our tests on 150 semiconductors to which it gave 1 to 4 eV, HSE06 missed the measured gap by 0.3 eV on average, and was up to about 1 eV too narrow in ionic ones."}, "notes": ["Coordinates of k are in the reciprocal axes of the conventional cell."], "structure": {"cell": {"a": 7.023, "b": 4.036, "c": 7.796, "beta": 109.55}, "sites": [["Mg", "4c", 0.1098, 0, 0.3459], ["P", "2a", 0, 0.8889, 0], ["P", "2b", 0, 0.4968, 0.5], ["H", "4c", 0.1507, 0.6473, 0.0122]], "relaxed_in": "r²SCAN", "starting_structure": "a calculated one from the Open Quantum Materials Database"}, "values": {"band_gap_eV": 2.86, "gap_type": "indirect", "valence_top_at": "zone-boundary point k = (0, 0, 0.5)", "conduction_bottom_at": "zone-boundary point k = (0.5, 0.5, −0.5)", "least_direct_gap_eV": 3.28, "least_direct_gap_at": "Γ", "band_gap_with_spin_orbit_eV": 2.85}, "ground_state": {"method": "r²SCAN", "program": "dft", "energy_above_hull_meV_per_atom": 27, "band_gap_eV": 2.5, "magnetic_order": "none"}, "notes_on_the_results": {"notes": ["The gap with spin–orbit coupling is HSE06's, less the 0.01 eV that the coupling takes from the gap in r²SCAN on this structure."]}, "run_times": {"this_property": ["HSE06 single point with band energies (6 atoms, 100 k-points, bands at 2 k-points): 4 s on 16 vCPUs (Intel Xeon 6975P-C).", "r²SCAN+SOC single point with band energies (6 atoms, 100 k-points, with a search for the band edges over many further k-points): 11 s on 16 vCPUs (Intel Xeon).", "Together these used 4.0 vCPU-minutes.", "Of these, the runs added for a study of the band edges with spin–orbit coupling (methods run: r²SCAN+SOC) used 2.9 vCPU-minutes.", "A calculation may also rest on runs that weren't added for it."]}}